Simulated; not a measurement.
{"formula": "Ti4Pd5Cu", "space_group": "P4/mmm", "property": "orbital make-up of the electronic states", "method": {"name": "r²SCAN, with Löwdin's projections of the states", "program": "our DFT code", "known_error": "In our tests on 61 crystals, our DFT code and VASP agreed within 0.05 eV on a centre and 1 point on a share nine times in ten, but another choice of orbitals often changes a share by 10 to 60% of itself, and typically moves a centre by 0.1 eV, or by 0.3 for an early metal's d and 0.7 for a metal's p."}, "notes": ["Our DFT code projects the states on free atoms' orbitals, made orthogonal by Löwdin's method, and our own script averages over energy, so counts and shares are approximate.", "A shell's centre is the mean energy of the middle 80% of its filled states, over all its element's atoms, and its marks are the means around their 10% and 90% points. Its count includes its share of the bonds, so a formally empty shell has one too.", "Energies are from the Fermi level, and states are counted down to −12 eV, or −17 for Ti 3d. A shell may have gaps between its marks, so its centre is a mean and needn't be a level. Weight in a distant band can pull a mark far out, and the centre too.", "Densities of states are of both spins, and are converged to about 5%, except beside narrow peaks and in dips. Those at the Fermi level are averaged over about 0.1 eV, so beside a steep edge they take in its tail.", "The rest of the states lies in shells that aren't named, such as most elements' outer s, or in no orbital, as between the atoms. Most metals' empty p shells aren't projected on, so their neighbours' counts and shares take in part of that weight.", "The remaining notes are on the crystal's structure and ground state.", "r²SCAN can give a metal moments that are too large, or that the real one lacks, and can choose the wrong order."], "values": {"filled_shells": {"Ti 3d": {"electrons_per_atom": 2.8, "centre_eV": -2.19, "lower_mark_eV": -4.9, "upper_mark_eV": -0.3}, "Pd 4d": {"electrons_per_atom": 9.2, "centre_eV": -3.94, "lower_mark_eV": -5.2, "upper_mark_eV": -2.2}, "Cu 3d": {"electrons_per_atom": 9.8, "centre_eV": -2.74, "lower_mark_eV": -4.4, "upper_mark_eV": -1.8}}, "states_at_the_fermi_level_per_eV_per_atom": 0.58, "mean_states_per_eV_per_atom_in_ranges_from_the_fermi_level": {"−1.5 to 0 eV": 0.63, "−0.3 to 0 eV": 0.68, "0 to 0.3 eV": 0.98, "0 to 1.5 eV": 1.21}, "shares_at_the_fermi_level_percent": {"Ti 3d": 64, "Pd 4d": 16, "Cu 3d": 1, "the rest": 19}, "states_at_the_fermi_level_per_eV_per_atom_of_its_element": {"Ti 3d": 0.93, "Pd 4d": 0.19, "Cu 3d": 0.056}}, "structure": {"cell": {"a": 3.302, "c": 13.949}, "sites": [["Ti", "2g", 0, 0, 0.1036], ["Ti", "2g", 0, 0, 0.308], ["Pd", "1c", 0.5, 0.5, 0], ["Pd", "2h", 0.5, 0.5, 0.2019], ["Pd", "2h", 0.5, 0.5, 0.4033], ["Cu", "1b", 0, 0, 0.5]], "relaxed_in": "r²SCAN", "starting_structure": "a calculated one from the Alexandria database"}, "ground_state": {"method": "r²SCAN", "program": "our DFT code", "energy_above_hull_meV_per_atom": 83, "magnetic_order": "antiferromagnetic"}, "notes_on_the_results": {"notes": ["Within 1.5 eV of the Fermi level the density of states, per eV and atom and averaged over about 0.1 eV, is highest (1.43) at +0.70 eV. Within 1.5 eV of the Fermi level it is lowest (0.50) at the lower end of that range."]}, "run_times": {"this_property": ["Our DFT code, r²SCAN single point with density of states (20 atoms, 192 k-points, 980-point k-mesh for the density of states, spin-polarised): 81 s on 16 vCPUs (AMD EPYC)."]}}